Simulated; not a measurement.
{"material": "amorphous Ga₀.₈B₀.₂O₀.₉₁N₀.₃₉ on GaN", "family": "amorphous insulators on GaN and silicon carbide", "design": {"channel": "GaN", "host": "Ga", "guest": "B", "share": 0.2, "nitrogen": 0.3}, "what": "one periodic stack of amorphous Ga₀.₈B₀.₂O₀.₉₁N₀.₃₉ and GaN(0001), with two interfaces", "formula": "Ga168B12H18N146O60", "method": "Quenched from the melt with the learned potential PET-MAD, and partly relaxed in r²SCAN with the channel's inner planes held. The barriers use this stack's line-up, HSE06 edges for the channel, and dielectric-dependent PBE0 edges for the vibrating glass. The channel is two mirrored halves, whose backs are capped with hydrogen and face each other across a gap.", "check_against_measurements": {"summary": "Barriers for holes were compared with 18 photoemission values from three groups, mostly of simple oxides on GaN. A change of insulator within one group's values was 0.63 eV off, against 1.03 eV for predicting no change, but among the metal oxides alone it was hardly better than predicting no change. Barriers for electrons failed the same check (1.6 eV off, no better than no change), and oxynitrides, the interface's own dipole and the other properties are unchecked.", "properties": {"barrier for holes": {"bar": "missed, with an error in a change of 0.63 eV, where 0.5 was allowed and predicting no change gives 1.03", "least_change_taken_as_resolved": "0.65 eV"}}, "failed": {"barrier for electrons": "an error in a change of 1.63 eV, against a bar of 0.50 and 1.60 for predicting no change"}}, "known_limit": "Against 12 measured cases on GaN and SiC, ten of this method's conduction edges were within about 0.8 eV, as often high as low. MgO's was about 3 eV too low, and that of an oxide of Al and Ti 1.5 eV too high. So a change in the barrier for electrons between insulators was no better than predicting none.", "caveats": ["By our own rule, a cell is partly crystallised if its cations' strongest Bragg peak is over half a perfect crystal's. Glassy ones have 0.15 to 0.4 of it, and some lie between.", "The hybrid's gaps of these glasses can miss those of real films by about 2 eV either way. Silica's is 9.9 eV against a measured 8.9 (Afanas'ev and Stesmans, 2000), and MgO's barriers on GaN are 2.3 eV for holes and 0.1 for electrons, against a measured 1.2 and 2.8 (Supardan and colleagues, 2019)."], "against_photoemission": "This very pair wasn't compared. In the check's Ga₂O₃ on GaN, the insulator's conduction edge over the channel's valence edge is 0.38 eV below one group's measured value, and the barrier for holes is within 0.1 eV of one group's measured value. Nitrogen moves the valence edge, and this design may miss by another amount.", "quench_ps": 14.4, "partly_crystallised": false, "strongest_bragg_peak_of_the_cations": 0.275, "barriers_ev": {"electrons": 0.404, "holes": 0.413}, "r2scan_gap_at_one_k_point_ev": 1.923, "largest_force_left_ev_angstrom": 0.057, "structure_from_learned_potential": {"lattice_angstrom": [[9.567, 5.524, 0.0], [-9.567, 5.524, 0.0], [0.0, 0.0, 47.269]], "sites_fractional": [["Ga", 0.0007, 0.4997, 0.5935], ["Ga", 0.1684, 0.8317, 0.5926], ["Ga", 0.0042, 0.9997, 0.5918], ["Ga", 0.1707, 0.3342, 0.5946], ["Ga", 0.3355, 0.6632, 0.5903], ["Ga", 0.3358, 0.1652, 0.5943], ["Ga", 0.501, 0.5053, 0.5962], ["Ga", 0.6712, 0.8346, 0.591], ["Ga", 0.4969, 0.993, 0.5965], ["Ga", 0.6696, 0.3293, 0.5932], ["Ga", 0.8298, 0.6631, 0.5938], ["Ga", 0.8358, 0.1657, 0.5923], ["N", 0.1684, 0.6652, 0.5796], ["N", 0.3363, 0.9977, 0.58], ["N", 0.1706, 0.1686, 0.5797], ["N", 0.3341, 0.4961, 0.5793], ["N", 0.5019, 0.8328, 0.5799], ["N", 0.5043, 0.3375, 0.5818], ["N", 0.6654, 0.6645, 0.5791], ["N", 0.8387, 0.0021, 0.5786], ["N", 0.6647, 0.1593, 0.5804], ["N", 0.8332, 0.4989, 0.5802], ["N", 0.999, 0.8293, 0.58], ["N", 0.0023, 0.333, 0.5802], ["Ga", 0.1665, 0.6665, 0.5383], ["Ga", 0.3344, 0.0002, 0.539], ["Ga", 0.1677, 0.1676, 0.5387], ["Ga", 0.3337, 0.4985, 0.5384], ["Ga", 0.5005, 0.8345, 0.5385], ["Ga", 0.5004, 0.3345, 0.5397], ["Ga", 0.6659, 0.6654, 0.5384], ["Ga", 0.8344, 0.0007, 0.5379], ["Ga", 0.6657, 0.165, 0.5389], ["Ga", 0.8331, 0.5, 0.5387], ["Ga", 0.9996, 0.8326, 0.5386], ["Ga", 0.0009, 0.3334, 0.5388], ["N", 0.0, 0.5, 0.5251], ["N", 0.1667, 0.8333, 0.5251], ["N", 0.0, 0.0, 0.5251], ["N", 0.1667, 0.3333, 0.5251], ["N", 0.3333, 0.6667, 0.5251], ["N", 0.3333, 0.1667, 0.5251], ["N", 0.5, 0.5, 0.5251], ["N", 0.6667, 0.8333, 0.5251], ["N", 0.5, 0.0, 0.5251], ["N", 0.6667, 0.3333, 0.5251], ["N", 0.8333, 0.6667, 0.5251], ["N", 0.8333, 0.1667, 0.5251], ["Ga", 0.0, 0.5, 0.4837], ["Ga", 0.1667, 0.8333, 0.4837], ["Ga", 0.0, 0.0, 0.4837], ["Ga", 0.1667, 0.3333, 0.4837], ["Ga", 0.3333, 0.6667, 0.4837], ["Ga", 0.3333, 0.1667, 0.4837], ["Ga", 0.5, 0.5, 0.4837], ["Ga", 0.6667, 0.8333, 0.4837], ["Ga", 0.5, 0.0, 0.4837], ["Ga", 0.6667, 0.3333, 0.4837], ["Ga", 0.8333, 0.6667, 0.4837], ["Ga", 0.8333, 0.1667, 0.4837], ["N", 0.1667, 0.6667, 0.4701], ["N", 0.3333, 1.0, 0.4701], ["N", 0.1667, 0.1667, 0.4701], ["N", 0.3333, 0.5, 0.4701], ["N", 0.5, 0.8333, 0.4701], ["N", 0.5, 0.3333, 0.4701], ["N", 0.6667, 0.6667, 0.4701], ["N", 0.8333, 1.0, 0.4701], ["N", 0.6667, 0.1667, 0.4701], ["N", 0.8333, 0.5, 0.4701], ["N", 0.0, 0.8333, 0.4701], ["N", 1.0, 0.3333, 0.4701], ["Ga", 0.1667, 0.6667, 0.4287], ["Ga", 0.3333, 1.0, 0.4287], ["Ga", 0.1667, 0.1667, 0.4287], ["Ga", 0.3333, 0.5, 0.4287], ["Ga", 0.5, 0.8333, 0.4287], ["Ga", 0.5, 0.3333, 0.4287], ["Ga", 0.6667, 0.6667, 0.4287], ["Ga", 0.8333, 1.0, 0.4287], ["Ga", 0.6667, 0.1667, 0.4287], ["Ga", 0.8333, 0.5, 0.4287], ["Ga", 0.0, 0.8333, 0.4287], ["Ga", 1.0, 0.3333, 0.4287], ["N", 0.0, 0.5, 0.4152], ["N", 0.1667, 0.8333, 0.4152], ["N", 0.0, 0.0, 0.4152], ["N", 0.1667, 0.3333, 0.4152], ["N", 0.3333, 0.6667, 0.4152], ["N", 0.3333, 0.1667, 0.4152], ["N", 0.5, 0.5, 0.4152], ["N", 0.6667, 0.8333, 0.4152], ["N", 0.5, 0.0, 0.4152], ["N", 0.6667, 0.3333, 0.4152], ["N", 0.8333, 0.6667, 0.4152], ["N", 0.8333, 0.1667, 0.4152], ["Ga", 0.0, 0.5, 0.3738], ["Ga", 0.1667, 0.8333, 0.3738], ["Ga", 0.0, 0.0, 0.3738], ["Ga", 0.1667, 0.3333, 0.3738], ["Ga", 0.3333, 0.6667, 0.3738], ["Ga", 0.3333, 0.1667, 0.3738], ["Ga", 0.5, 0.5, 0.3738], ["Ga", 0.6667, 0.8333, 0.3738], ["Ga", 0.5, 0.0, 0.3738], ["Ga", 0.6667, 0.3333, 0.3738], ["Ga", 0.8333, 0.6667, 0.3738], ["Ga", 0.8333, 0.1667, 0.3738], ["N", 0.1667, 0.6667, 0.3603], ["N", 0.3333, 1.0, 0.3603], ["N", 0.1667, 0.1667, 0.3603], ["N", 0.3333, 0.5, 0.3603], ["N", 0.5, 0.8333, 0.3603], ["N", 0.5, 0.3333, 0.3603], ["N", 0.6667, 0.6667, 0.3603], ["N", 0.8333, 1.0, 0.3603], ["N", 0.6667, 0.1667, 0.3603], ["N", 0.8333, 0.5, 0.3603], ["N", 0.0, 0.8333, 0.3603], ["N", 1.0, 0.3333, 0.3603], ["H", 0.3333, 1.0, 0.3387], ["H", 0.1667, 0.1667, 0.3387], ["H", 0.3333, 0.5, 0.3387], ["H", 0.5, 0.8333, 0.3387], ["H", 0.6667, 0.6667, 0.3387], ["H", 0.6667, 0.1667, 0.3387], ["H", 0.8333, 0.5, 0.3387], ["H", 0.0, 0.8333, 0.3387], ["H", 1.0, 0.3333, 0.3387], ["Ga", 0.0012, 0.501, 0.9973], ["Ga", 0.1651, 0.8352, 0.0017], ["Ga", 0.9983, 0.9997, 0.9993], ["Ga", 0.1642, 0.3315, 0.0009], ["Ga", 0.3326, 0.6669, 0.0013], ["Ga", 0.3318, 0.1697, 0.0017], ["Ga", 0.4987, 0.4996, 0.0007], ["Ga", 0.6652, 0.8367, 0.9991], ["Ga", 0.5015, 0.0104, 0.0006], ["Ga", 0.6685, 0.3358, 0.0001], ["Ga", 0.8315, 0.6706, 0.9993], ["Ga", 0.8409, 0.1675, 0.999], ["N", 0.167, 0.6682, 0.0134], ["N", 0.333, 0.0023, 0.0142], ["N", 0.1631, 0.1645, 0.0142], ["N", 0.3333, 0.4996, 0.0141], ["N", 0.4996, 0.8389, 0.0123], ["N", 0.5002, 0.3347, 0.0142], ["N", 0.6634, 0.6691, 0.0128], ["N", 0.832, 0.9981, 0.0136], ["N", 0.6744, 0.1715, 0.0131], ["N", 0.8346, 0.5042, 0.0127], ["N", 0.9968, 0.8343, 0.0142], ["N", 0.0004, 0.3372, 0.0134], ["Ga", 0.166, 0.6661, 0.0548], ["Ga", 0.3334, 0.0001, 0.0554], ["Ga", 0.1657, 0.1659, 0.0552], ["Ga", 0.3334, 0.4994, 0.0552], ["Ga", 0.5005, 0.8343, 0.0545], ["Ga", 0.5004, 0.3337, 0.0552], ["Ga", 0.6667, 0.6673, 0.0546], ["Ga", 0.8335, 0.9999, 0.0547], ["Ga", 0.6688, 0.1679, 0.0546], ["Ga", 0.8342, 0.5009, 0.0542], ["Ga", 0.999, 0.8336, 0.0551], ["Ga", 0.9997, 0.3343, 0.0545], ["N", 0.0, 0.5, 0.0685], ["N", 0.1667, 0.8333, 0.0685], ["N", 0.0, 0.0, 0.0685], ["N", 0.1667, 0.3333, 0.0685], ["N", 0.3333, 0.6667, 0.0685], ["N", 0.3333, 0.1667, 0.0685], ["N", 0.5, 0.5, 0.0685], ["N", 0.6667, 0.8333, 0.0685], ["N", 0.5, 0.0, 0.0685], ["N", 0.6667, 0.3333, 0.0685], ["N", 0.8333, 0.6667, 0.0685], ["N", 0.8333, 0.1667, 0.0685], ["Ga", 0.0, 0.5, 0.1099], ["Ga", 0.1667, 0.8333, 0.1099], ["Ga", 0.0, 0.0, 0.1099], ["Ga", 0.1667, 0.3333, 0.1099], ["Ga", 0.3333, 0.6667, 0.1099], ["Ga", 0.3333, 0.1667, 0.1099], ["Ga", 0.5, 0.5, 0.1099], ["Ga", 0.6667, 0.8333, 0.1099], ["Ga", 0.5, 0.0, 0.1099], ["Ga", 0.6667, 0.3333, 0.1099], ["Ga", 0.8333, 0.6667, 0.1099], ["Ga", 0.8333, 0.1667, 0.1099], ["N", 0.1667, 0.6667, 0.1234], ["N", 0.3333, 1.0, 0.1234], ["N", 0.1667, 0.1667, 0.1234], ["N", 0.3333, 0.5, 0.1234], ["N", 0.5, 0.8333, 0.1234], ["N", 0.5, 0.3333, 0.1234], ["N", 0.6667, 0.6667, 0.1234], ["N", 0.8333, 1.0, 0.1234], ["N", 0.6667, 0.1667, 0.1234], ["N", 0.8333, 0.5, 0.1234], ["N", 0.0, 0.8333, 0.1234], ["N", 1.0, 0.3333, 0.1234], ["Ga", 0.1667, 0.6667, 0.1648], ["Ga", 0.3333, 1.0, 0.1648], ["Ga", 0.1667, 0.1667, 0.1648], ["Ga", 0.3333, 0.5, 0.1648], ["Ga", 0.5, 0.8333, 0.1648], ["Ga", 0.5, 0.3333, 0.1648], ["Ga", 0.6667, 0.6667, 0.1648], ["Ga", 0.8333, 1.0, 0.1648], ["Ga", 0.6667, 0.1667, 0.1648], ["Ga", 0.8333, 0.5, 0.1648], ["Ga", 0.0, 0.8333, 0.1648], ["Ga", 1.0, 0.3333, 0.1648], ["N", 0.0, 0.5, 0.1784], ["N", 0.1667, 0.8333, 0.1784], ["N", 0.0, 0.0, 0.1784], ["N", 0.1667, 0.3333, 0.1784], ["N", 0.3333, 0.6667, 0.1784], ["N", 0.3333, 0.1667, 0.1784], ["N", 0.5, 0.5, 0.1784], ["N", 0.6667, 0.8333, 0.1784], ["N", 0.5, 0.0, 0.1784], ["N", 0.6667, 0.3333, 0.1784], ["N", 0.8333, 0.6667, 0.1784], ["N", 0.8333, 0.1667, 0.1784], ["Ga", 0.0, 0.5, 0.2198], ["Ga", 0.1667, 0.8333, 0.2198], ["Ga", 0.0, 0.0, 0.2198], ["Ga", 0.1667, 0.3333, 0.2198], ["Ga", 0.3333, 0.6667, 0.2198], ["Ga", 0.3333, 0.1667, 0.2198], ["Ga", 0.5, 0.5, 0.2198], ["Ga", 0.6667, 0.8333, 0.2198], ["Ga", 0.5, 0.0, 0.2198], ["Ga", 0.6667, 0.3333, 0.2198], ["Ga", 0.8333, 0.6667, 0.2198], ["Ga", 0.8333, 0.1667, 0.2198], ["N", 0.1667, 0.6667, 0.2333], ["N", 0.3333, 1.0, 0.2333], ["N", 0.1667, 0.1667, 0.2333], ["N", 0.3333, 0.5, 0.2333], ["N", 0.5, 0.8333, 0.2333], ["N", 0.5, 0.3333, 0.2333], ["N", 0.6667, 0.6667, 0.2333], ["N", 0.8333, 1.0, 0.2333], ["N", 0.6667, 0.1667, 0.2333], ["N", 0.8333, 0.5, 0.2333], ["N", 0.0, 0.8333, 0.2333], ["N", 1.0, 0.3333, 0.2333], ["H", 0.3333, 1.0, 0.2549], ["H", 0.1667, 0.1667, 0.2549], ["H", 0.3333, 0.5, 0.2549], ["H", 0.5, 0.8333, 0.2549], ["H", 0.6667, 0.6667, 0.2549], ["H", 0.6667, 0.1667, 0.2549], ["H", 0.8333, 0.5, 0.2549], ["H", 0.0, 0.8333, 0.2549], ["H", 1.0, 0.3333, 0.2549], ["N", 0.8764, 0.3049, 0.6886], ["Ga", 0.9567, 0.2261, 0.7098], ["O", 0.483, 0.5255, 0.7395], ["B", 0.6314, 0.3924, 0.8945], ["O", 0.4787, 0.7158, 0.6697], ["N", 0.8703, 0.7039, 0.7411], ["Ga", 0.3039, 0.8707, 0.9013], ["Ga", 0.8413, 0.4242, 0.7109], ["O", 0.6313, 0.777, 0.8417], ["O", 0.3203, 0.7074, 0.7398], ["O", 0.5375, 0.7863, 0.8852], ["O", 0.4525, 0.9934, 0.8724], ["N", 0.3791, 0.2298, 0.739], ["Ga", 0.1892, 0.9126, 0.8059], ["N", 0.5221, 0.3546, 0.6691], ["N", 0.5029, 0.9843, 0.6384], ["N", 0.0103, 0.5097, 0.7353], ["O", 0.8396, 0.105, 0.7391], ["O", 0.0234, 0.0141, 0.6315], ["Ga", 0.6799, 0.9948, 0.6486], ["Ga", 0.2691, 0.5609, 0.8794], ["Ga", 0.4783, 0.1737, 0.9414], ["O", 0.1347, 0.4847, 0.8507], ["N", 0.8204, 0.6743, 0.958], ["Ga", 0.991, 0.1419, 0.7624], ["O", 0.8423, 0.5261, 0.6763], ["O", 0.5253, 0.0516, 0.9618], ["O", 0.9735, 0.5946, 0.8472], ["O", 0.9841, 0.1384, 0.9181], ["N", 0.1723, 0.3386, 0.6364], ["Ga", 0.5663, 0.9304, 0.9413], ["O", 0.2425, 0.7188, 0.8772], ["Ga", 0.3005, 0.3603, 0.7273], ["B", 0.0977, 0.082, 0.6968], ["N", 0.0089, 0.5237, 0.958], ["N", 0.3344, 0.1546, 0.6338], ["Ga", 0.6421, 0.2967, 0.834], ["O", 0.8566, 0.7485, 0.8532], ["O", 0.0035, 0.1204, 0.6852], ["N", 0.3834, 0.8093, 0.9287], ["O", 0.448, 0.6997, 0.7894], ["O", 0.3258, 0.1591, 0.9624], ["N", 0.5239, 0.0489, 0.7388], ["Ga", 0.8596, 0.1686, 0.898], ["O", 0.3503, 0.6329, 0.9631], ["O", 0.0047, 0.7512, 0.7947], ["Ga", 0.8246, 0.8411, 0.9415], ["Ga", 0.2059, 0.0687, 0.7505], ["B", 0.3272, 0.6706, 0.936], ["Ga", 0.1671, 0.6353, 0.7138], ["B", 0.4077, 0.0113, 0.8457], ["N", 0.6695, 0.3957, 0.7285], ["Ga", 0.6315, 0.8059, 0.8036], ["O", 0.9186, 0.4711, 0.785], ["N", 0.7085, 0.8539, 0.631], ["Ga", 0.6078, 0.9734, 0.8784], ["O", 0.2113, 0.1101, 0.6814], ["B", 0.7761, 0.3978, 0.7913], ["O", 0.6868, 0.9881, 0.7926], ["Ga", 0.5054, 0.1773, 0.6501], ["Ga", 0.3457, 0.3378, 0.6563], ["O", 0.9613, 0.2403, 0.7914], ["Ga", 0.9947, 0.676, 0.946], ["Ga", 0.0476, 0.4068, 0.7669], ["N", 0.9978, 0.005, 0.9574], ["N", 0.927, 0.359, 0.8976], ["Ga", 0.1676, 0.9894, 0.6493], ["Ga", 0.8458, 0.3638, 0.6538], ["N", 0.0024, 0.5045, 0.6333], ["Ga", 0.6625, 0.4994, 0.9452], ["Ga", 0.8702, 0.6983, 0.8904], ["O", 0.1407, 0.8408, 0.963], ["O", 0.1691, 0.3212, 0.9623], ["O", 0.8096, 0.2818, 0.8358], ["O", 0.8855, 0.1584, 0.9614], ["B", 0.0336, 0.0226, 0.8109], ["O", 0.4049, 0.904, 0.6983], ["Ga", 0.161, 0.4997, 0.6502], ["B", 0.5, 0.0341, 0.707], ["Ga", 0.9452, 0.417, 0.8603], ["N", 0.1901, 0.6539, 0.6749], ["O", 0.7142, 0.5297, 0.9063], ["Ga", 0.4553, 0.6656, 0.7506], ["Ga", 0.8328, 0.1336, 0.8209], ["O", 0.165, 0.8292, 0.632], ["Ga", 0.0443, 0.4417, 0.928], ["O", 0.2957, 0.3969, 0.69], ["O", 0.1371, 0.0228, 0.8253], ["Ga", 0.8187, 0.8974, 0.8599], ["N", 0.1076, 0.3006, 0.739], ["Ga", 0.6772, 0.5736, 0.7298], ["O", 0.0391, 0.8242, 0.6757], ["Ga", 0.8981, 0.8277, 0.7719], ["Ga", 0.3242, 0.4573, 0.947], ["Ga", 0.8523, 0.6274, 0.8243], ["O", 0.6638, 0.3759, 0.8685], ["O", 0.2396, 0.6986, 0.8058], ["O", 0.9143, 0.0049, 0.8238], ["N", 0.8075, 0.6786, 0.6345], ["Ga", 0.0088, 0.8251, 0.7133], ["O", 0.4833, 0.1252, 0.8297], ["Ga", 0.6635, 0.0046, 0.7525], ["B", 0.9648, 0.1164, 0.9465], ["O", 0.6727, 0.0557, 0.9135], ["B", 0.4493, 0.6322, 0.6455], ["O", 0.3419, 0.6469, 0.6306], ["O", 0.7041, 0.9766, 0.6859], ["O", 0.6897, 0.2625, 0.781], ["O", 0.1486, 0.7912, 0.7306], ["B", 0.2975, 0.6284, 0.7939], ["N", 0.0387, 0.0183, 0.7792], ["O", 0.846, 0.1557, 0.6332], ["O", 0.6825, 0.2975, 0.6322], ["N", 0.714, 0.4562, 0.8093], ["O", 0.5433, 0.1481, 0.6904], ["O", 0.2966, 0.0205, 0.917], ["O", 0.2812, 0.8996, 0.8368], ["Ga", 0.0253, 0.6681, 0.6566], ["O", 0.4168, 0.5797, 0.8582], ["O", 0.6711, 0.8546, 0.9585], ["O", 0.2296, 0.5042, 0.7811], ["N", 0.4939, 0.538, 0.6367], ["N", 0.2525, 0.5349, 0.9189], ["Ga", 0.9784, 0.6292, 0.7601], ["O", 0.6127, 0.8225, 0.7364], ["O", 0.0281, 0.7368, 0.9091], ["O", 0.4977, 0.4926, 0.9594], ["Ga", 0.0143, 0.1655, 0.6466], ["B", 0.525, 0.7092, 0.862], ["O", 0.6825, 0.6611, 0.6943], ["O", 0.2799, 0.9724, 0.7719], ["Ga", 0.1666, 0.6733, 0.8417], ["Ga", 0.3687, 0.8159, 0.6617], ["O", 0.639, 0.3362, 0.9614], ["Ga", 0.5024, 0.2896, 0.7051], ["Ga", 0.6322, 0.7983, 0.6963], ["O", 0.822, 0.8327, 0.9018], ["Ga", 0.3361, 0.8846, 0.7439], ["Ga", 0.5575, 0.2372, 0.7547], ["O", 0.7356, 0.7356, 0.7904], ["N", 0.7898, 0.0561, 0.8625], ["Ga", 0.1699, 0.0052, 0.9449], ["B", 0.7695, 0.7779, 0.635], ["O", 0.5285, 0.3026, 0.9122], ["Ga", 0.6639, 0.5414, 0.6612], ["N", 0.0616, 0.0105, 0.7234]]}, "structure_after_r2scan": {"lattice_angstrom": [[9.567, 5.524, 0.0], [-9.567, 5.524, 0.0], [0.0, 0.0, 47.269]], "sites_fractional": [["Ga", 0.9984, 0.4997, 0.5937], ["Ga", 0.1673, 0.8322, 0.593], ["Ga", 0.0026, 0.0003, 0.592], ["Ga", 0.1688, 0.3344, 0.5948], ["Ga", 0.3338, 0.6637, 0.5905], ["Ga", 0.3337, 0.165, 0.5945], ["Ga", 0.499, 0.5057, 0.5965], ["Ga", 0.6692, 0.8341, 0.5912], ["Ga", 0.4955, 0.9936, 0.5967], ["Ga", 0.6676, 0.3294, 0.5933], ["Ga", 0.8281, 0.6636, 0.5939], ["Ga", 0.8342, 0.1658, 0.5925], ["N", 0.1668, 0.6655, 0.5797], ["N", 0.3349, 0.9979, 0.5801], ["N", 0.1691, 0.169, 0.5798], ["N", 0.3326, 0.4967, 0.5794], ["N", 0.5005, 0.833, 0.58], ["N", 0.5025, 0.3376, 0.5819], ["N", 0.6639, 0.6647, 0.579], ["N", 0.837, 0.0021, 0.5788], ["N", 0.6637, 0.16, 0.5805], ["N", 0.8313, 0.4992, 0.5803], ["N", 0.998, 0.8301, 0.5802], ["N", 0.0006, 0.3333, 0.5803], ["Ga", 0.1663, 0.6667, 0.5385], ["Ga", 0.3343, 0.0001, 0.5391], ["Ga", 0.1676, 0.1678, 0.5388], ["Ga", 0.3335, 0.4985, 0.5385], ["Ga", 0.5004, 0.8346, 0.5386], ["Ga", 0.5002, 0.3347, 0.5398], ["Ga", 0.6657, 0.6654, 0.5385], ["Ga", 0.8343, 0.0008, 0.538], ["Ga", 0.6656, 0.165, 0.539], ["Ga", 0.8329, 0.5001, 0.5388], ["Ga", 0.9995, 0.8327, 0.5388], ["Ga", 0.0007, 0.3334, 0.5389], ["N", 0.0, 0.5, 0.5251], ["N", 0.1667, 0.8333, 0.5251], ["N", 0.0, 0.0, 0.5251], ["N", 0.1667, 0.3333, 0.5251], ["N", 0.3333, 0.6667, 0.5251], ["N", 0.3333, 0.1667, 0.5251], ["N", 0.5, 0.5, 0.5251], ["N", 0.6667, 0.8333, 0.5251], ["N", 0.5, 0.0, 0.5251], ["N", 0.6667, 0.3333, 0.5251], ["N", 0.8333, 0.6667, 0.5251], ["N", 0.8333, 0.1667, 0.5251], ["Ga", 0.0, 0.5, 0.4837], ["Ga", 0.1667, 0.8333, 0.4837], ["Ga", 0.0, 0.0, 0.4837], ["Ga", 0.1667, 0.3333, 0.4837], ["Ga", 0.3333, 0.6667, 0.4837], ["Ga", 0.3333, 0.1667, 0.4837], ["Ga", 0.5, 0.5, 0.4837], ["Ga", 0.6667, 0.8333, 0.4837], ["Ga", 0.5, 0.0, 0.4837], ["Ga", 0.6667, 0.3333, 0.4837], ["Ga", 0.8333, 0.6667, 0.4837], ["Ga", 0.8333, 0.1667, 0.4837], ["N", 0.1667, 0.6667, 0.4701], ["N", 0.3333, 1.0, 0.4701], ["N", 0.1667, 0.1667, 0.4701], ["N", 0.3333, 0.5, 0.4701], ["N", 0.5, 0.8333, 0.4701], ["N", 0.5, 0.3333, 0.4701], ["N", 0.6667, 0.6667, 0.4701], ["N", 0.8333, 1.0, 0.4701], ["N", 0.6667, 0.1667, 0.4701], ["N", 0.8333, 0.5, 0.4701], ["N", 0.0, 0.8333, 0.4701], ["N", 1.0, 0.3333, 0.4701], ["Ga", 0.1667, 0.6667, 0.4287], ["Ga", 0.3333, 1.0, 0.4287], ["Ga", 0.1667, 0.1667, 0.4287], ["Ga", 0.3333, 0.5, 0.4287], ["Ga", 0.5, 0.8333, 0.4287], ["Ga", 0.5, 0.3333, 0.4287], ["Ga", 0.6667, 0.6667, 0.4287], ["Ga", 0.8333, 1.0, 0.4287], ["Ga", 0.6667, 0.1667, 0.4287], ["Ga", 0.8333, 0.5, 0.4287], ["Ga", 0.0, 0.8333, 0.4287], ["Ga", 1.0, 0.3333, 0.4287], ["N", 0.0, 0.5, 0.4152], ["N", 0.1667, 0.8333, 0.4152], ["N", 0.0, 0.0, 0.4152], ["N", 0.1667, 0.3333, 0.4152], ["N", 0.3333, 0.6667, 0.4152], ["N", 0.3333, 0.1667, 0.4152], ["N", 0.5, 0.5, 0.4152], ["N", 0.6667, 0.8333, 0.4152], ["N", 0.5, 0.0, 0.4152], ["N", 0.6667, 0.3333, 0.4152], ["N", 0.8333, 0.6667, 0.4152], ["N", 0.8333, 0.1667, 0.4152], ["Ga", 0.0, 0.5, 0.3738], ["Ga", 0.1667, 0.8333, 0.3738], ["Ga", 0.0, 0.0, 0.3738], ["Ga", 0.1667, 0.3333, 0.3738], ["Ga", 0.3333, 0.6667, 0.3738], ["Ga", 0.3333, 0.1667, 0.3738], ["Ga", 0.5, 0.5, 0.3738], ["Ga", 0.6667, 0.8333, 0.3738], ["Ga", 0.5, 0.0, 0.3738], ["Ga", 0.6667, 0.3333, 0.3738], ["Ga", 0.8333, 0.6667, 0.3738], ["Ga", 0.8333, 0.1667, 0.3738], ["N", 0.1667, 0.6667, 0.3603], ["N", 0.3333, 1.0, 0.3603], ["N", 0.1667, 0.1667, 0.3603], ["N", 0.3333, 0.5, 0.3603], ["N", 0.5, 0.8333, 0.3603], ["N", 0.5, 0.3333, 0.3603], ["N", 0.6667, 0.6667, 0.3603], ["N", 0.8333, 1.0, 0.3603], ["N", 0.6667, 0.1667, 0.3603], ["N", 0.8333, 0.5, 0.3603], ["N", 0.0, 0.8333, 0.3603], ["N", 1.0, 0.3333, 0.3603], ["H", 0.3333, 1.0, 0.3387], ["H", 0.1667, 0.1667, 0.3387], ["H", 0.3333, 0.5, 0.3387], ["H", 0.5, 0.8333, 0.3387], ["H", 0.6667, 0.6667, 0.3387], ["H", 0.6667, 0.1667, 0.3387], ["H", 0.8333, 0.5, 0.3387], ["H", 0.0, 0.8333, 0.3387], ["H", 1.0, 0.3333, 0.3387], ["Ga", 0.001, 0.4997, 0.9973], ["Ga", 0.1655, 0.8342, 0.0015], ["Ga", 0.9991, 0.9992, 0.9993], ["Ga", 0.1642, 0.3304, 0.001], ["Ga", 0.3327, 0.6659, 0.0013], ["Ga", 0.332, 0.1688, 0.0014], ["Ga", 0.4981, 0.4988, 0.0009], ["Ga", 0.6655, 0.8359, 0.9994], ["Ga", 0.5018, 0.0095, 0.0005], ["Ga", 0.6684, 0.3346, 0.9999], ["Ga", 0.8323, 0.6704, 0.9999], ["Ga", 0.8414, 0.1665, 0.9989], ["N", 0.1674, 0.6676, 0.0134], ["N", 0.3335, 0.0016, 0.0141], ["N", 0.164, 0.1639, 0.0143], ["N", 0.3332, 0.499, 0.0143], ["N", 0.4998, 0.8382, 0.0124], ["N", 0.5002, 0.3339, 0.0141], ["N", 0.6632, 0.6682, 0.0131], ["N", 0.8327, 0.9976, 0.0137], ["N", 0.6748, 0.171, 0.013], ["N", 0.8344, 0.503, 0.0128], ["N", 0.998, 0.8342, 0.0143], ["N", 0.0006, 0.336, 0.0135], ["Ga", 0.166, 0.6661, 0.0547], ["Ga", 0.3333, 0.0, 0.0552], ["Ga", 0.1658, 0.1659, 0.0552], ["Ga", 0.3332, 0.4993, 0.0553], ["Ga", 0.5004, 0.8343, 0.0545], ["Ga", 0.5002, 0.3335, 0.0552], ["Ga", 0.6665, 0.6671, 0.0547], ["Ga", 0.8337, 1.0, 0.0547], ["Ga", 0.6689, 0.1679, 0.0545], ["Ga", 0.834, 0.5006, 0.0542], ["Ga", 0.9993, 0.8337, 0.0551], ["Ga", 0.9997, 0.3341, 0.0545], ["N", 0.0, 0.5, 0.0685], ["N", 0.1667, 0.8333, 0.0685], ["N", 0.0, 0.0, 0.0685], ["N", 0.1667, 0.3333, 0.0685], ["N", 0.3333, 0.6667, 0.0685], ["N", 0.3333, 0.1667, 0.0685], ["N", 0.5, 0.5, 0.0685], ["N", 0.6667, 0.8333, 0.0685], ["N", 0.5, 0.0, 0.0685], ["N", 0.6667, 0.3333, 0.0685], ["N", 0.8333, 0.6667, 0.0685], ["N", 0.8333, 0.1667, 0.0685], ["Ga", 0.0, 0.5, 0.1099], ["Ga", 0.1667, 0.8333, 0.1099], ["Ga", 0.0, 0.0, 0.1099], ["Ga", 0.1667, 0.3333, 0.1099], ["Ga", 0.3333, 0.6667, 0.1099], ["Ga", 0.3333, 0.1667, 0.1099], ["Ga", 0.5, 0.5, 0.1099], ["Ga", 0.6667, 0.8333, 0.1099], ["Ga", 0.5, 0.0, 0.1099], ["Ga", 0.6667, 0.3333, 0.1099], ["Ga", 0.8333, 0.6667, 0.1099], ["Ga", 0.8333, 0.1667, 0.1099], ["N", 0.1667, 0.6667, 0.1234], ["N", 0.3333, 1.0, 0.1234], ["N", 0.1667, 0.1667, 0.1234], ["N", 0.3333, 0.5, 0.1234], ["N", 0.5, 0.8333, 0.1234], ["N", 0.5, 0.3333, 0.1234], ["N", 0.6667, 0.6667, 0.1234], ["N", 0.8333, 1.0, 0.1234], ["N", 0.6667, 0.1667, 0.1234], ["N", 0.8333, 0.5, 0.1234], ["N", 0.0, 0.8333, 0.1234], ["N", 1.0, 0.3333, 0.1234], ["Ga", 0.1667, 0.6667, 0.1648], ["Ga", 0.3333, 1.0, 0.1648], ["Ga", 0.1667, 0.1667, 0.1648], ["Ga", 0.3333, 0.5, 0.1648], ["Ga", 0.5, 0.8333, 0.1648], ["Ga", 0.5, 0.3333, 0.1648], ["Ga", 0.6667, 0.6667, 0.1648], ["Ga", 0.8333, 1.0, 0.1648], ["Ga", 0.6667, 0.1667, 0.1648], ["Ga", 0.8333, 0.5, 0.1648], ["Ga", 0.0, 0.8333, 0.1648], ["Ga", 1.0, 0.3333, 0.1648], ["N", 0.0, 0.5, 0.1784], ["N", 0.1667, 0.8333, 0.1784], ["N", 0.0, 0.0, 0.1784], ["N", 0.1667, 0.3333, 0.1784], ["N", 0.3333, 0.6667, 0.1784], ["N", 0.3333, 0.1667, 0.1784], ["N", 0.5, 0.5, 0.1784], ["N", 0.6667, 0.8333, 0.1784], ["N", 0.5, 0.0, 0.1784], ["N", 0.6667, 0.3333, 0.1784], ["N", 0.8333, 0.6667, 0.1784], ["N", 0.8333, 0.1667, 0.1784], ["Ga", 0.0, 0.5, 0.2198], ["Ga", 0.1667, 0.8333, 0.2198], ["Ga", 0.0, 0.0, 0.2198], ["Ga", 0.1667, 0.3333, 0.2198], ["Ga", 0.3333, 0.6667, 0.2198], ["Ga", 0.3333, 0.1667, 0.2198], ["Ga", 0.5, 0.5, 0.2198], ["Ga", 0.6667, 0.8333, 0.2198], ["Ga", 0.5, 0.0, 0.2198], ["Ga", 0.6667, 0.3333, 0.2198], ["Ga", 0.8333, 0.6667, 0.2198], ["Ga", 0.8333, 0.1667, 0.2198], ["N", 0.1667, 0.6667, 0.2333], ["N", 0.3333, 1.0, 0.2333], ["N", 0.1667, 0.1667, 0.2333], ["N", 0.3333, 0.5, 0.2333], ["N", 0.5, 0.8333, 0.2333], ["N", 0.5, 0.3333, 0.2333], ["N", 0.6667, 0.6667, 0.2333], ["N", 0.8333, 1.0, 0.2333], ["N", 0.6667, 0.1667, 0.2333], ["N", 0.8333, 0.5, 0.2333], ["N", 0.0, 0.8333, 0.2333], ["N", 1.0, 0.3333, 0.2333], ["H", 0.3333, 1.0, 0.2549], ["H", 0.1667, 0.1667, 0.2549], ["H", 0.3333, 0.5, 0.2549], ["H", 0.5, 0.8333, 0.2549], ["H", 0.6667, 0.6667, 0.2549], ["H", 0.6667, 0.1667, 0.2549], ["H", 0.8333, 0.5, 0.2549], ["H", 0.0, 0.8333, 0.2549], ["H", 1.0, 0.3333, 0.2549], ["N", 0.8684, 0.305, 0.689], ["Ga", 0.945, 0.2216, 0.71], ["O", 0.4726, 0.5245, 0.7405], ["B", 0.6297, 0.3868, 0.8948], ["O", 0.4734, 0.7153, 0.6699], ["N", 0.8631, 0.7019, 0.7412], ["Ga", 0.3053, 0.8677, 0.9013], ["Ga", 0.8326, 0.4242, 0.7113], ["O", 0.6269, 0.7741, 0.8409], ["O", 0.3107, 0.7058, 0.7405], ["O", 0.5369, 0.7808, 0.885], ["O", 0.4523, 0.9893, 0.8727], ["N", 0.3683, 0.2272, 0.7394], ["Ga", 0.1811, 0.9023, 0.8067], ["N", 0.5156, 0.3545, 0.6693], ["N", 0.5006, 0.9854, 0.6385], ["N", 0.0023, 0.5112, 0.7355], ["O", 0.8301, 0.1028, 0.7398], ["O", 0.0198, 0.0152, 0.6315], ["Ga", 0.6769, 0.996, 0.649], ["Ga", 0.2663, 0.5547, 0.8794], ["Ga", 0.4795, 0.1716, 0.9412], ["O", 0.1297, 0.4798, 0.8512], ["N", 0.8211, 0.6752, 0.9589], ["Ga", 0.983, 0.1398, 0.7627], ["O", 0.8358, 0.5259, 0.6766], ["O", 0.5257, 0.0501, 0.9617], ["O", 0.9689, 0.5891, 0.848], ["O", 0.9858, 0.1371, 0.9183], ["N", 0.1684, 0.3394, 0.6367], ["Ga", 0.5663, 0.9273, 0.9416], ["O", 0.2417, 0.7142, 0.8778], ["Ga", 0.2914, 0.3592, 0.7281], ["B", 0.0911, 0.0815, 0.697], ["N", 0.0061, 0.52, 0.9581], ["N", 0.3296, 0.1533, 0.634], ["Ga", 0.6361, 0.2948, 0.8351], ["O", 0.8465, 0.7395, 0.8538], ["O", 0.9986, 0.1221, 0.6853], ["N", 0.3844, 0.8067, 0.9288], ["O", 0.4342, 0.7023, 0.7899], ["O", 0.3261, 0.1555, 0.9622], ["N", 0.5137, 0.0476, 0.7389], ["Ga", 0.8592, 0.1632, 0.898], ["O", 0.3477, 0.6293, 0.9633], ["O", 0.9897, 0.7451, 0.7955], ["Ga", 0.8248, 0.8404, 0.942], ["Ga", 0.1955, 0.0649, 0.7511], ["B", 0.3261, 0.6679, 0.9361], ["Ga", 0.1593, 0.6373, 0.7141], ["B", 0.4031, 0.0095, 0.8467], ["N", 0.6593, 0.3945, 0.7288], ["Ga", 0.6194, 0.8056, 0.8033], ["O", 0.9059, 0.464, 0.7849], ["N", 0.7027, 0.8524, 0.6314], ["Ga", 0.6067, 0.9678, 0.8787], ["O", 0.2049, 0.1092, 0.6815], ["B", 0.7636, 0.3917, 0.7914], ["O", 0.6754, 0.989, 0.7933], ["Ga", 0.5002, 0.178, 0.6504], ["Ga", 0.3401, 0.3398, 0.6569], ["O", 0.9538, 0.2367, 0.792], ["Ga", 0.9922, 0.6725, 0.9461], ["Ga", 0.0377, 0.4041, 0.7668], ["N", 0.998, 0.0038, 0.9576], ["N", 0.9218, 0.353, 0.898], ["Ga", 0.1625, 0.9892, 0.6496], ["Ga", 0.8403, 0.3675, 0.6544], ["N", 0.9979, 0.5049, 0.6335], ["Ga", 0.6637, 0.503, 0.9467], ["Ga", 0.8589, 0.6898, 0.891], ["O", 0.138, 0.838, 0.963], ["O", 0.1691, 0.3177, 0.9626], ["O", 0.8018, 0.2764, 0.8364], ["O", 0.8872, 0.1587, 0.9615], ["B", 0.0254, 0.0155, 0.8106], ["O", 0.4043, 0.9003, 0.6982], ["Ga", 0.1558, 0.4996, 0.6505], ["B", 0.4922, 0.0315, 0.7072], ["Ga", 0.9391, 0.4108, 0.8607], ["N", 0.1846, 0.6534, 0.6751], ["O", 0.7006, 0.5221, 0.9079], ["Ga", 0.4472, 0.6663, 0.7513], ["Ga", 0.8253, 0.1296, 0.821], ["O", 0.1632, 0.8303, 0.6323], ["Ga", 0.0413, 0.4382, 0.928], ["O", 0.2894, 0.3964, 0.6907], ["O", 0.1274, 0.0137, 0.8252], ["Ga", 0.8147, 0.8927, 0.8591], ["N", 0.0977, 0.2991, 0.7394], ["Ga", 0.6675, 0.5727, 0.7307], ["O", 0.0305, 0.8234, 0.6755], ["Ga", 0.8864, 0.8245, 0.7718], ["Ga", 0.3224, 0.4551, 0.947], ["Ga", 0.8475, 0.619, 0.8253], ["O", 0.674, 0.3887, 0.8685], ["O", 0.2237, 0.6981, 0.806], ["O", 0.9043, 0.9947, 0.8232], ["N", 0.8011, 0.6773, 0.6344], ["Ga", 0.0013, 0.8241, 0.7133], ["O", 0.4762, 0.1255, 0.831], ["Ga", 0.6535, 0.0054, 0.7531], ["B", 0.9661, 0.1154, 0.9466], ["O", 0.6735, 0.0493, 0.9137], ["B", 0.4455, 0.6335, 0.6455], ["O", 0.3384, 0.6486, 0.6306], ["O", 0.7015, 0.977, 0.6861], ["O", 0.6763, 0.2577, 0.7809], ["O", 0.1454, 0.7952, 0.729], ["B", 0.2841, 0.6294, 0.794], ["N", 0.0308, 0.015, 0.7791], ["O", 0.8429, 0.1561, 0.6333], ["O", 0.6777, 0.2999, 0.6324], ["N", 0.7062, 0.4518, 0.81], ["O", 0.5294, 0.1453, 0.6908], ["O", 0.2916, 0.0136, 0.9167], ["O", 0.2761, 0.8982, 0.8381], ["Ga", 0.0237, 0.6697, 0.6569], ["O", 0.4134, 0.5755, 0.8576], ["O", 0.6715, 0.8533, 0.9591], ["O", 0.217, 0.5042, 0.7818], ["N", 0.4897, 0.5387, 0.637], ["N", 0.251, 0.5321, 0.9191], ["Ga", 0.9633, 0.6227, 0.7607], ["O", 0.6015, 0.8238, 0.7365], ["O", 0.0166, 0.7216, 0.9088], ["O", 0.4955, 0.49, 0.9598], ["Ga", 0.0105, 0.1661, 0.6469], ["B", 0.5218, 0.7046, 0.8615], ["O", 0.6734, 0.6599, 0.6952], ["O", 0.2681, 0.9658, 0.7725], ["Ga", 0.1609, 0.6682, 0.8428], ["Ga", 0.365, 0.8156, 0.6619], ["O", 0.6369, 0.3361, 0.9613], ["Ga", 0.4924, 0.2886, 0.7053], ["Ga", 0.624, 0.7984, 0.697], ["O", 0.819, 0.8287, 0.9027], ["Ga", 0.3272, 0.8834, 0.7443], ["Ga", 0.5453, 0.2345, 0.7547], ["O", 0.7135, 0.7347, 0.786], ["N", 0.7882, 0.0519, 0.8626], ["Ga", 0.169, 0.0027, 0.9446], ["B", 0.7648, 0.7773, 0.6353], ["O", 0.5272, 0.2808, 0.9095], ["Ga", 0.6586, 0.5421, 0.662], ["N", 0.0541, 0.0092, 0.7234]]}, "definitions": "The barrier for holes is the channel's valence edge less the insulator's, and that for electrons is the insulator's conduction edge less the channel's. By our own rule, the glass's valence edge passes over one filled level for every 20 anions, which in oxides usually puts it 0.2 to 0.7 eV under the highest, and with nitrogen can put it further. Its conduction edge passes over up to as many empty levels that are spread over fewer than ten atoms.", "run_times": ["r²SCAN and HSE06 on the channel's crystal (4 atoms): 11 s on 16 vCPUs (Intel Xeon).", "melt, quench and vibrations of the glass with PET-MAD, 6 runs (129 atoms): 1,015 to 3,380 s each on 4 vCPUs (AMD EPYC, Intel Xeon).", "r²SCAN relaxation of the glass in the DFT code, 6 runs (129 atoms): 356 to 575 s each on 16 vCPUs (Intel Xeon).", "levels of the glass in the DFT code, once with HSE06 and twice with dielectric-dependent PBE0, 6 runs (129 atoms): 550 to 1,030 s each on 16 vCPUs (Intel Xeon).", "melt and quench of the insulator on the channel with PET-MAD, 10 runs (314 atoms): 778 to 2,896 s each on 16 vCPUs (AMD EPYC, Intel Xeon).", "r²SCAN relaxation of the stack in the DFT code, 10 runs (404 atoms): 396 to 1,041 s each on 16 vCPUs (Intel Xeon)."]}